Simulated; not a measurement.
{"formula": "C11H16BrN", "space_group": "P2_1", "property": "refractive index and optical absorption", "method": {"name": "r²SCAN+rVV10 by independent particles, moved to HSE06's gap, without excitons, local fields, phonons or spin–orbit coupling", "program": "dft", "known_error": "In our tests on three crystals of molecules or rare-gas atoms the refractive index was 6 to 9% too high, partly because their relaxed cells are denser than the measured ones."}, "notes": ["Local fields, which are strong in a molecule or a molecular ion, would lower the index most along its bonds, and can halve the birefringence.", "The onsets rest on HSE06's gap, which is too narrow in such crystals, and leave out excitons, which lower a real edge and so take back much of that error, or reverse it. In our two tests, that gap lay 0.3 and 0.4 eV above the measured edge of absorption.", "Coordinates of k are in the reciprocal axes of the conventional cell.", "The remaining notes are on the crystal's structure and ground state.", "In a crystal of molecules, the gap in r²SCAN+rVV10 was typically 35 to 45% narrower than by G₀W₀ in our tests."], "caution": "Some of these results are doubtful; see the notes after them.", "values": {"refractive_index_at_long_wavelengths": 1.69, "electronic_permittivity": 2.87, "refractive_index_at_589_nm": 1.72, "refractive_index_at_589_nm_by_polarisation": {"at 21° from c": 1.67, "along b": 1.72, "at 32° from a": 1.77}, "birefringence_at_long_wavelengths": 0.092, "birefringence_at_589_nm": 0.102, "abbe_number": 33, "onset_of_direct_absorption_at_1_per_μm_eV": 5.06, "onset_above_band_gap_eV": 0.06, "onset_of_direct_absorption_at_10_per_μm_eV": 5.31, "direct_absorption_at_589_nm_per_μm": 0, "efficiency_of_an_ideal_solar_cell_0.5_μm_thick_by_direct_absorption_percent": 0.0}, "structure": {"cell": {"a": 5.987, "b": 10.951, "c": 8.397, "beta": 100.79}, "sites": [["C", "2a", 0.0213, 0.0053, 0.2164], ["C", "2a", 0.017, 0.4489, 0.2686], ["C", "2a", 0.1001, 0.9108, 0.3437], ["C", "2a", 0.0973, 0.1794, 0.0578], ["C", "2a", 0.1503, 0.8732, 0.6537], ["C", "2a", 0.1304, 0.6828, 0.0172], ["C", "2a", 0.1127, 0.5, 0.4378], ["C", "2a", 0.1729, 0.0913, 0.1747], ["C", "2a", 0.2068, 0.5089, 0.8602], ["C", "2a", 0.2822, 0.5976, 0.9763], ["C", "2a", 0.3958, 0.8627, 0.7334], ["H", "2a", 0.0707, 0.0187, 0.8122], ["H", "2a", 0.0149, 0.3324, 0.6697], ["H", "2a", 0.0746, 0.7858, 0.6099], ["H", "2a", 0.1447, 0.5975, 0.4519], ["H", "2a", 0.1336, 0.3984, 0.2089], ["H", "2a", 0.1913, 0.75, 0.1098], ["H", "2a", 0.2175, 0.0341, 0.5325], ["H", "2a", 0.2162, 0.2445, 0.0231], ["H", "2a", 0.2728, 0.879, 0.3419], ["H", "2a", 0.2531, 0.4462, 0.504], ["H", "2a", 0.3501, 0.0892, 0.2345], ["H", "2a", 0.3234, 0.4408, 0.8288], ["H", "2a", 0.4062, 0.812, 0.8464], ["H", "2a", 0.4696, 0.9531, 0.7611], ["H", "2a", 0.4585, 0.6005, 0.0373], ["H", "2a", 0.4934, 0.8134, 0.6561], ["N", "2a", 0.1043, 0.9603, 0.5088], ["Br", "2a", 0.3887, 0.2052, 0.623]], "relaxed_in": "r²SCAN+rVV10", "starting_structure": "a measured one from the Crystallography Open Database"}, "ground_state": {"method": "r²SCAN+rVV10", "program": "dft", "energy_above_hull_meV_per_atom": 148, "magnetic_order": "none"}, "notes_on_the_results": {"notes": ["Every transition is moved up by 0.87 eV, which makes the least direct gap 5.02 eV, as in HSE06. The band gap in HSE06 is 5.00 eV, and without phonons nothing is absorbed between the two.", "The transition across r²SCAN+rVV10's least direct gap, at the zone-boundary point k = (0.5, 0, 0), is forbidden or nearly so: its Kane energy 2|p|²/m is under 0.01 eV. The first transition at that point whose mean Kane energy is 1 eV or more lies 0.88 eV higher.", "The polarisations' onsets lie close together: their spread, from where one reaches 1 per μm to where all do, is 0.04 eV.", "Up to 12 eV, the mean ε₂, smoothed by 0.1 eV, has peaks of 1.1 at 5.4 eV, 7.7 at 6.2 eV and 1.5 at 7.8 eV.", "Spin–orbit coupling, which is left out, narrows the band gap by 0.10 eV, and may move the onsets by as much.", "The remaining notes are on the crystal's structure and ground state.", "Its volume ends 7% smaller and its cell's c ends 7% shorter than in the measured structure from which it began. The calculation leaves out thermal and zero-point expansion."]}, "run_times": {"this_property": ["HSE06 single point with band energies (58 atoms, 12 k-points, bands at 6 k-points): 23 s on 16 vCPUs (AMD EPYC).", "r²SCAN+rVV10 single point with independent-particle optics (58 atoms, 36 k-points, 18-point k-mesh for the optics, 207 bands, k·p interpolation between the k-points): 43 s on 16 vCPUs (AMD EPYC).", "r²SCAN+rVV10 single point with independent-particle optics (58 atoms, 36 k-points, 1 k-point for the optics, 86 empty bands): 26 s on 16 vCPUs (AMD EPYC).", "Together these used 25 vCPU-minutes."]}}